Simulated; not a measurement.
{"formula": "Cu2CdGeTe2Se2", "space_group": "C2", "property": "relaxed structure and formation energy", "method": {"name": "r²SCAN+rVV10", "program": "dft", "known_error": "On compounds with a large volume per atom in our tests, it missed measured formation enthalpies by 0.06 eV per atom and volumes by 1.7% on average. Its competing phases and elements may have used one too. Put on one zero, their energies agreed within 0.13 meV per atom in nine of ten, but about one magnetic run in fifty ended in another state."}, "notes": ["A learned potential took the relaxation's first steps, and DFT finished it. No distortion of lower symmetry was looked for, except any that an order of spins or orbitals brings, so the crystal may be unstable against one.", "The values with spin–orbit coupling rest on a further run, with no atom moved. All the others leave it out.", "The hull is built from a list of measured and predicted phases of these elements, in the same method. Most of those were relaxed by a learned potential and then loosely by DFT, which in a few left the potential's cell as it was.", "In our tests the cohesive energies of 22 transition metals missed by 0.4 eV per atom on average, and a compound carries its elements' errors in proportion.", "The formation energy is relative to fcc Cu, hcp Cd, diamond Ge, trigonal Te and trigonal Se.", "Our list of phases has no other structure of this formula, so none was compared.", "Its two gaps alone don't show whether spin–orbit coupling has inverted the bands.", "r²SCAN+rVV10 puts Cu's and Ag's filled d levels too high, so such a compound's gap is typically 0.6 to 1.1 eV too narrow, and can close."], "caution": "Some of these results are doubtful; see the notes after them.", "structure": {"cell": {"a": 12.835, "b": 5.953, "c": 5.943, "beta": 116.65}, "sites": [["Cu", "4c", 0.2498, 0, 0.2764], ["Cd", "2a", 0, 0.4912, 0], ["Ge", "2b", 0, 0.0285, 0.5], ["Te", "4c", 0.1401, 0.7749, 0.8708], ["Se", "4c", 0.1336, 0.2421, 0.3976]], "relaxed_in": "r²SCAN+rVV10", "before_relaxation": {"source": "a calculated one from the Open Quantum Materials Database", "space_group": "C2", "cell": {"a": 13.026, "b": 6.037, "c": 6.032, "beta": 116.76}, "sites": [["Cu", "4c", 0.2498, 0, 0.2736], ["Cd", "2a", 0, 0.4831, 0], ["Ge", "2b", 0, 0.0254, 0.5], ["Te", "4c", 0.1394, 0.7704, 0.8724], ["Se", "4c", 0.1355, 0.2393, 0.4005]]}}, "values": {"formation_energy_eV_per_atom": -0.29, "energy_above_hull_meV_per_atom": 21, "cohesive_energy_eV_per_atom": 3.3, "band_gap_eV": 0.18, "gap_is_direct": true, "least_direct_gap_eV": 0.18, "density_g_per_cm3": 5.93, "volume_Å3_per_atom": 25.37, "magnetic_order": "none", "formation_energy_with_spin_orbit_eV_per_atom": -0.286, "band_gap_with_spin_orbit_eV": 0.11, "least_direct_gap_with_spin_orbit_eV": 0.11, "dimensions_of_bonding": 3, "is_polar": true, "nearest_neighbours_Å": {"Cu–Se": 2.4, "Ge–Se": 2.42, "Cu–Te": 2.56, "Cd–Se": 2.66}, "neighbours": {"Cu": "2 Se at 2.40 and 2.41 Å and 2 Te at 2.56 Å [CuSe₂Te₂ tetrahedron, angles 100 to 116°]", "Cd": "2 Se at 2.66 Å and 2 Te at 2.81 Å [CdSe₂Te₂ tetrahedron, angles 106 to 112°]", "Ge": "2 Se at 2.42 Å and 2 Te at 2.61 Å [GeSe₂Te₂ tetrahedron, angles 103 to 117°]", "Te": "2 Cu at 2.56 Å, 1 Ge at 2.61 Å and 1 Cd at 2.81 Å", "Se": "2 Cu at 2.40 and 2.41 Å, 1 Ge at 2.42 Å and 1 Cd at 2.66 Å"}, "shortest_distances_of_other_pairs_Å": {"Cu–Ge": 3.99, "Cu–Cu": 3.99}, "lowest_mixture_of_other_formulas": [{"formula": "Cu3GeTe4", "space_group": "I-42m", "share_of_atoms": 0.429, "formation_energy_eV_per_atom": -0.117, "structure_is_by_analogy": true}, {"formula": "CdSe", "space_group": "P6_3mc", "share_of_atoms": 0.25, "formation_energy_eV_per_atom": -0.726, "structure_is_from": "the Materials Project"}, {"formula": "Cu5Ge2Se7", "space_group": "C2", "share_of_atoms": 0.25, "formation_energy_eV_per_atom": -0.299, "structure_is_by_analogy": true}, {"formula": "GeTe", "space_group": "R-3m", "share_of_atoms": 0.071, "formation_energy_eV_per_atom": -0.069, "structure_is_from": "Alexandria"}], "energy_above_that_mixture_meV_per_atom": 21}, "notes_on_the_results": {"notes": ["With a gap as narrow as this crystal's, r²SCAN+rVV10 can put the wrong valley lowest, as it does in Ge.", "Through its 2 Te and 2 Se, Cu shares corners with 4 Cu (Cu–Se/Te–Cu 112 to 120°), 4 Cd and 4 Ge. Through its 2 Te and 2 Se, Cd shares corners with 8 Cu and 4 Ge. Through its 2 Te and 2 Se, Ge shares corners with 8 Cu and 4 Cd.", "No moments survive from a start with parallel spins.", "The band gap is direct, at Γ."]}, "run_times": {"relaxation_and_ground_state": ["The learned potential PET-MAD, first guess at the structure, which DFT may not use (8 atoms): 12 s on 4 vCPUs (AMD EPYC).", "r²SCAN+rVV10 single point, 6 runs (8 atoms): from 9 s (60 k-points, light settings) to 25 s (240 k-points) on 4 vCPUs, summing to 1.7 min.", "r²SCAN+rVV10 relaxation (8 atoms, 96 k-points, 6 steps): 12 s on 16 vCPUs (AMD EPYC).", "r²SCAN+rVV10 single point with band energies (8 atoms, 135 k-points, bands at 179 k-points): 16 s on 16 vCPUs (AMD EPYC).", "r²SCAN+rVV10 single point with band energies (8 atoms, 135 k-points, bands at 5 k-points): 12 s on 4 vCPUs (AMD EPYC).", "r²SCAN+rVV10+SOC single point with band energies, 2 runs (8 atoms, 60 k-points): 16 s (bands at 11 k-points) and 21 s (with a search for the band edges over many further k-points) on 16 vCPUs (AMD EPYC).", "Together these used 26 vCPU-minutes."]}}